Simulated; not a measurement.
{"formula": "Li4InAsO6", "space_group": "C2", "property": "point defect", "of": {"defect": "Li on In's site"}, "method": {"name": "DD-RSH-CAM supercell at one k-point, with the atoms held where r²SCAN left them after a search in PBEsol, and corrected for its size", "program": "VASP 6.6.1, with our DFT code for the band gap and the permittivities, and pydefect 0.10.1 for the correction"}, "notes": ["Charges from +2 to −2 were calculated, in a supercell of 96 atoms whose images lie 10.2 Å apart. There, at one mean-value k-point, away from Γ, VASP relaxed 19 defect structures with PBEsol, and then, with r²SCAN, the best at each charge that the defect held. A relaxation stops, often at its first step in the second functional, once it is predicted to gain under 4 meV more in the first or 8 meV in the second, and that gain is counted. One that runs out of steps may have up to 50 meV left. The size correction (after Kumagai and Oba) uses a static permittivity of 12.1 to 18.3 by axis.", "VASP then ran DD-RSH-CAM on four of the defect's structures and on the perfect cell, with the atoms held. Those are the states that were stable in r²SCAN or might become so, and the hybrid hasn't tested any other charge. The valence-band top is the perfect cell's highest level, moved by r²SCAN's step from its k-point to the true top, and the gap of 6.7 eV is DD-RSH-CAM's by our DFT code. DD-RSH-CAM's share of exact exchange falls from 100% at short range to 30% at long range, which is the inverse of the crystal's electronic permittivity, and is half way between at 0.3 Å.", "This Li has no valence electron left to give once the defect's charge is −2, so at 0 the further holes are on the host's atoms. Only the nearest neighbours are listed, so longer bonds may be left out.", "In our tests on nine oxides of Zn, Cd or main-group metals, DD-RSH-CAM's gap was always wider than the measured one, by 0.7 eV on average. So this gap may be too wide, and levels may lie nearer one edge or both than is given.", "The remaining notes are on the crystal's structure and ground state.", "The gap in r²SCAN is typically 20 to 30% too narrow, by our tests."], "caution": "Some of these results are doubtful; see the notes after them.", "structure": {"cell": {"a": 5.172, "b": 9.079, "c": 5.083, "beta": 109.05}, "sites": [["Li", "2a", 0, 0, 0], ["Li", "2a", 0, 0.2927, 0], ["Li", "2a", 0, 0.6666, 0], ["Li", "2b", 0, 0.819, 0.5], ["In", "2b", 0, 0.4836, 0.5], ["As", "2b", 0, 0.152, 0.5], ["O", "4c", 0.218, 0.0094, 0.729], ["O", "4c", 0.2222, 0.1524, 0.2791], ["O", "4c", 0.2166, 0.2977, 0.7289]], "relaxed_in": "r²SCAN", "starting_structure": "a calculated one from the Open Quantum Materials Database"}, "values": {"host_band_gap_eV": 6.73, "stable_charges": [0, -1, -2], "transition_levels": [{"charges": "0/-1", "above_valence_band_eV": 2.31, "below_conduction_band_eV": 4.42}, {"charges": "-1/-2", "above_valence_band_eV": 2.66, "below_conduction_band_eV": 4.07}]}, "ground_state": {"method": "r²SCAN", "program": "our DFT code", "energy_above_hull_meV_per_atom": 89, "magnetic_order": "none"}, "notes_on_the_results": {"notes": ["As the Fermi level rises through the gap, the defect's charge goes from 0 to −1, then −2. (0/−1) lies 2.31 eV above the valence-band top and 4.42 eV below the conduction-band bottom. (−1/−2) lies 2.66 eV above the valence-band top and 4.07 eV below the conduction-band bottom. No positive state was found to be stable in the gap.", "Counting from the valence-band top, the study from r²SCAN's energies, in HSE06's gap of 4.9 eV, has (0/−1) unsettled at 0.20 eV; (−1/−2) at 1.92 eV. That puts (−1/−2) 2.97 eV below HSE06's conduction-band bottom. That study's energy at a charge of −1 isn't plain r²SCAN's, whose self-interaction tends to spread a carrier. The trapped hole's energy is taken from its orbital, as calculated in the same structure without that carrier.", "At a charge of −2, it has 6 O at 2.10 to 2.15 Å, where In had 6 O at 2.15 Å. At a charge of −1, with one unpaired electron and 68% of the atoms' spin on one O, it has 6 O at 1.97 to 2.38 Å, where In had 6 O at 2.15 Å. At a charge of 0, it has 6 O at 1.94 to 2.17 Å, where In had 6 O at 2.15 Å, and lies 0.3 Å off the site, and two O have formed a bond of 1.56 Å.", "At a charge of −1, DD-RSH-CAM leaves a force of 1.2 eV/Å, net of any in the perfect cell, on an atom, so that state might gain up to some tenths of an eV by relaxing. With self-interaction taken out, the study in r²SCAN traps a hole 1.92 eV from the valence-band top, at a charge of −1. Methods can differ by half an eV or more on such a carrier, even on one structure."], "on_the_method": {"known_error": "This sort of defect wasn't checked systematically, but donors' levels deeper than 0.1 eV were 0.4 eV from measured ones on average, and anion vacancies' 0.2 eV."}}, "run_times": {"this_property": ["Our DFT code, r²SCAN DFPT permittivity and Born charges with their ground state (12 atoms, 100 k-points, further k-points of its own for the field's response): 10 s on 16 vCPUs (Intel Xeon).", "Our DFT code, RPA@r²SCAN dielectric matrix at one q-point with its ground state (12 atoms, 5 k-points, 1,012 empty bands, 150 eV screening cutoff): 14 s on 16 vCPUs (AMD EPYC).", "Our DFT code, DD-RSH-CAM single point (12 atoms, 48 k-points): 3.0 min on 16 vCPUs (Intel Xeon).", "Our DFT code, DD-RSH-CAM's screened stand-in single point with band energies (12 atoms, 48 k-points, bands at 1 k-point): 2.5 min on 16 vCPUs (AMD EPYC).", "Our DFT code, r²SCAN single point (12 atoms, 100 k-points): 17 s on 4 vCPUs (Intel Xeon).", "Our DFT code, HSE06 single point with band energies (12 atoms, 48 k-points, bands at 1 k-point): 2.2 min on 16 vCPUs (Intel Xeon).", "Our DFT code, r²SCAN single point with band energies (12 atoms, 192 k-points, bands at 4 k-points): 28 s on 4 vCPUs (Intel Xeon).", "Our DFT code, r²SCAN DFPT Γ-point phonons, permittivity and Born charges with their ground state (12 atoms, 100 k-points, further k-points of its own for the field's response): 37 s on 16 vCPUs (Intel Xeon).", "pydefect, finite-size charge corrections, 30 runs: 1 to 4 s each on 4 vCPUs (AMD EPYC), summing to 71 s.", "Its runs, timed or not, include those on the perfect crystal, and the semilocal search for the defect's structures."]}}